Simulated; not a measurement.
{"formula": "Pd3BBi", "space_group": "Pm-3m", "property": "Bader charges", "method": {"name": "r²SCAN, with Bader's analysis of the density", "program": "our DFT code", "known_error": "In our tests on over 100 crystals, our DFT code's and VASP's mean charges of an element differed by 0.01 e in the median, and by about 0.3 e at most, in perchlorates, where our DFT code's match a calculation with all the electrons."}, "notes": ["A Bader charge is not an oxidation state: in a salt it's usually smaller, and in an alloy it also counts how the atoms share the space.", "Our own script averages the atoms' charges, and gives any maximum of the density on a bond between two like atoms of a non-metal or metalloid to those atoms.", "Electrons between the atoms, as in an electride, count as an atom's unless the density has a maximum there.", "The values leave out spin–orbit coupling."], "values": {"mean_charges_e": {"Pd": -0.21, "B": 0.03, "Bi": 0.61}, "mean_basin_volumes_Å3": {"Pd": 17.0, "B": 7.3, "Bi": 21.6}}, "structure": {"cell": {"a": 4.306}, "sites": [["Pd", "3c", 0, 0.5, 0.5], ["B", "1b", 0.5, 0.5, 0.5], ["Bi", "1a", 0, 0, 0]], "relaxed_in": "r²SCAN", "starting_structure": "a calculated one from the Alexandria database"}, "ground_state": {"method": "r²SCAN", "program": "our DFT code", "energy_above_hull_meV_per_atom": 128, "magnetic_order": "none"}, "run_times": {"this_property": ["Our DFT code, r²SCAN single point with Bader charges (5 atoms, 1,024 k-points): 10 s on 4 vCPUs (Intel Xeon)."]}}